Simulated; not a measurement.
{"formula": "MgCd2TeO6", "space_group": "P2_1/c", "property": "band gap", "method": {"name": "HSE06, without phonons or spin–orbit coupling, but for the values that name the coupling", "program": "dft", "known_error": "In our tests on 31 oxides and halides of Zn, Cd, Ga, In, Ge, Sn or Sb, HSE06's gap was nearly always narrower than the measured one, by 0.55 eV on average."}, "notes": ["The change that spin–orbit coupling makes to the gap is from HSE06 made self-consistent with it."], "structure": {"cell": {"a": 5.383, "b": 5.5, "c": 9.427, "beta": 124.62}, "sites": [["Mg", "2a", 0, 0, 0], ["Cd", "4e", 0.2347, 0.0443, 0.7473], ["Te", "2d", 0.5, 0, 0.5], ["O", "4e", 0.1609, 0.1948, 0.4492], ["O", "4e", 0.2524, 0.7137, 0.4402], ["O", "4e", 0.367, 0.0424, 0.2624]], "relaxed_in": "r²SCAN", "starting_structure": "a calculated one from the Alexandria database"}, "values": {"band_gap_eV": 3.35, "gap_type": "direct", "valence_top_at": "Γ", "conduction_bottom_at": "Γ", "least_direct_gap_eV": 3.35, "band_gap_with_spin_orbit_eV": 3.35, "least_direct_gap_with_spin_orbit_eV": 3.35}, "ground_state": {"method": "r²SCAN", "program": "dft", "energy_above_hull_meV_per_atom": 0, "band_gap_eV": 2.33, "band_gap_with_spin_orbit_eV": 2.33, "magnetic_order": "none"}, "run_times": {"this_property": ["HSE06 single point with band energies (20 atoms, 54 k-points, bands at 6 k-points): 30 s on 16 vCPUs (Intel Xeon).", "HSE06 single point (20 atoms, 18 k-points): 19 s on 16 vCPUs (Intel Xeon).", "HSE06+SOC single point (20 atoms, 18 k-points): 3.0 min on 16 vCPUs (Intel Xeon).", "Together these used 62 vCPU-minutes."]}}